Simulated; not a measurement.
{"formula": "NaVSe2", "space_group": "R-3m", "property": "electronic permittivity and Born charges", "method": {"name": "HSE06 perturbation theory, with the ions held, on the structure from r²SCAN, in its magnetic order and averaged over that order's domains", "program": "dft", "known_error": "In our tests of HSE06 on 15 magnetic insulators, beside four in which it gave no value or didn't finish, the electronic permittivity was typically 6% from the measured one, and no crystal's mean error was much over 10%, except in two compounds of Eu, whose values were 20 and 51% too high."}, "notes": ["HSE06, or a U, can also open a gap in a crystal that is really a metal, and an insulator's response then doesn't apply to it.", "The indices and the reflectance, at normal incidence, hold well below the gap and above the vibrations, and the polarisability is by Clausius and Mossotti's relation. A single permittivity is a mean over directions, and the single index and the reflectance follow from the mean electronic permittivity. The principal indices are listed lowest first, and the birefringence is their spread.", "Tensors have x along a and y in the plane of a and b, and a Born tensor is that of the atom at its site's listed position, with a row for each direction of the field.", "The structure's stability wasn't tested in HSE06.", "The remaining notes are on the crystal's structure and ground state.", "Without a U, r²SCAN can turn an insulating sulfide or selenide with moments into a metal, as r²SCAN did GaV₄S₈ in our tests, though most such metals had no gap in HSE06 either.", "r²SCAN can give a metal moments that are too large, or that the real one lacks, and can choose the wrong order."], "caution": "Some of these results are doubtful; see the notes after them.", "structure": {"cell": {"a": 3.754, "c": 20.597}, "sites": [["Na", "3a", 0, 0, 0], ["V", "3b", 0, 0, 0.5], ["Se", "6c", 0, 0, 0.2361]], "relaxed_in": "r²SCAN", "starting_structure": "a calculated one from the Materials Project"}, "values": {"electronic_permittivity": 7.84, "refractive_index": 2.8, "principal_refractive_indices": [2.238, 3.042, 3.042], "birefringence": 0.804, "reflectance_below_the_gap": 0.224, "electronic_polarisability_Å3_per_formula_unit": 13.9, "electronic_permittivity_tensor": [[9.25, 0, 0], [0, 9.25, 0], [0, 0, 5.01]], "born_charges_e": [{"site": "Na", "mean": 1.34, "tensor": [[1.07, 0, 0], [0, 1.07, 0], [0, 0, 1.86]]}, {"site": "V", "mean": 3.02, "tensor": [[4.14, 0, 0], [0, 4.14, 0], [0, 0, 0.78]]}, {"site": "Se", "mean": -2.18, "tensor": [[-2.61, 0, 0], [0, -2.61, 0], [0, 0, -1.32]]}]}, "ground_state": {"method": "r²SCAN", "program": "dft", "energy_above_hull_meV_per_atom": 0, "magnetic_order": "ferromagnetic", "kind_of_order_is_decided_in_this_method": false}, "notes_on_the_results": {"notes": ["Those differ slightly, which adds to the error of any difference between the runs, and can by itself fail a check.", "The field's first k-mesh was too coarse, so HSE06's response is from a finer one.", "The crystal has no gap in r²SCAN, and a separate run found one of 0.86 eV in HSE06.", "Where the gap without exact exchange is narrow or closed, as it is here, HSE06's electronic permittivity can be far off.", "The remaining notes are on the crystal's structure and ground state.", "The magnetic order is undecided, since an order that lay near or below parallel spins in rougher runs has no final run on this structure.", "A distortion to a lower symmetry strains the crystal by up to 1.4%, which is averaged out in the structure that is given."]}, "run_times": {"this_property": ["HSE06 single point (4 atoms, 100 k-points, spin-polarised): 23 s on 16 vCPUs (AMD EPYC).", "HSE06 DFPT permittivity and Born charges with their ground state (4 atoms, 100 k-points, spin-polarised): 15 min on 16 vCPUs (AMD EPYC).", "PBEsol+U single point, 14 runs (spin-polarised): from 5 s (8 atoms, 36 k-points, light settings) to 25 s (8 atoms, 240 k-points) on 4 vCPUs (AMD EPYC), summing to 3.0 min.", "PBEsol+U search for the lowest filling of the orbitals, 2 runs (8 atoms, 16 k-points, spin-polarised, light settings): 6 s to 1.8 min each on 4 vCPUs (AMD EPYC).", "PBEsol+U single point with band energies, 4 runs (4 atoms, 500 k-points, spin-polarised): from 13 s (bands at 7 k-points) to 27 s (bands at 418 k-points) on 4 vCPUs (AMD EPYC), summing to 67 s.", "HSE06 DFPT permittivity and Born charges with their ground state (4 atoms, 500 k-points, further k-points of its own for the field's response, spin-polarised): 23 min on 32 vCPUs (AMD EPYC).", "Together these used 16 vCPU-hours."]}}